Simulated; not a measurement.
{"formula": "Li2CaCeS4", "space_group": "P2/m", "property": "relaxed structure and formation energy", "method": {"name": "r²SCAN", "program": "dft", "known_error": "On compounds other than oxides and halides in our tests, it missed measured formation enthalpies by 0.06 eV per atom and volumes by 1.6% on average. Its competing phases and elements may have used any of our builds. Put on one zero, their energies agreed within 0.13 meV per atom in nine of ten, but about one magnetic run in fifty ended in another state."}, "notes": ["A learned potential took the relaxation's first steps, and DFT finished it. No distortion of lower symmetry was looked for, except any that an order of spins or orbitals brings, so the crystal may be unstable against one.", "The hull is built from a list of measured and predicted phases of these elements, in the same method. Most of those were relaxed by a learned potential and then loosely by DFT, which in a few left the potential's cell as it was.", "A label such as Li1 counts that element's sites, in the structure's order.", "The formation energy is relative to bcc Li, fcc Ca, fcc Ce and orthorhombic S₈.", "Our list of phases has no other structure of this formula, so none was compared.", "r²SCAN leaves the 4f electron of trivalent Ce at the Fermi level, which can make an insulator a metal. A partly filled 4f shell has several states in r²SCAN, and a calculation can end in one that is up to 0.1 eV per atom above the lowest.", "The gap in r²SCAN is typically 20 to 30% too narrow, by our tests."], "caution": "Some of these results are doubtful; see the notes after them.", "structure": {"cell": {"a": 6.516, "b": 4.011, "c": 6.836, "beta": 109.68}, "sites": [["Li", "1a", 0, 0, 0], ["Li", "1f", 0, 0.5, 0.5], ["Ca", "1e", 0.5, 0.5, 0], ["Ce", "1g", 0.5, 0, 0.5], ["S", "2m", 0.2502, 0, 0.7406], ["S", "2n", 0.247, 0.5, 0.2591]], "relaxed_in": "r²SCAN", "before_relaxation": {"source": "a calculated one from the Alexandria database", "space_group": "P2/m", "cell": {"a": 6.507, "b": 4.023, "c": 6.85, "beta": 109.87}, "sites": [["Li", "1a", 0, 0, 0], ["Li", "1f", 0, 0.5, 0.5], ["Ca", "1e", 0.5, 0.5, 0], ["Ce", "1g", 0.5, 0, 0.5], ["S", "2m", 0.2487, 0, 0.7401], ["S", "2n", 0.2465, 0.5, 0.2592]]}}, "values": {"formation_energy_eV_per_atom": -1.924, "energy_above_hull_meV_per_atom": 32, "cohesive_energy_eV_per_atom": 4.55, "band_gap_eV": 1.18, "gap_is_direct": false, "least_direct_gap_eV": 1.19, "density_g_per_cm3": 3.18, "volume_Å3_per_atom": 21.03, "magnetic_order": "none", "dimensions_of_bonding": 3, "is_polar": false, "nearest_neighbours_Å": {"Li–S": 2.66, "Ce–S": 2.68, "Ca–S": 2.8}, "neighbours": {"Li1": "6 S (2 at 2.78 and 4 at 2.80 Å) [LiS₆ octahedron, angles 86 to 94°]", "Li2": "6 S (2 at 2.66 and 4 at 2.75 Å) [LiS₆ octahedron, angles 86 to 94°]", "Ca": "6 S (2 at 2.80 and 4 at 2.81 Å) [CaS₆ octahedron, angles 87 to 93°]", "Ce": "6 S (2 at 2.68 and 4 at 2.76 Å) [CeS₆ octahedron, angles 87 to 93°]", "S1": "1 Ce at 2.68 Å, 3 Li (2 at 2.75 and 1 at 2.78 Å) and 2 Ca at 2.81 Å", "S2": "3 Li (1 at 2.66 and 2 at 2.80 Å), 2 Ce at 2.76 Å and 1 Ca at 2.80 Å"}, "shortest_distances_of_other_pairs_Å": {"Li–Ca": 3.83, "Li–Ce": 3.83, "Li–Li": 3.96, "Ca–Ce": 3.96}, "lowest_mixture_of_other_formulas": [{"formula": "Li2S", "space_group": "Fm-3m", "share_of_atoms": 0.375, "formation_energy_eV_per_atom": -1.511, "structure_is_from": "the Materials Project"}, {"formula": "CaS", "space_group": "Fm-3m", "share_of_atoms": 0.25, "formation_energy_eV_per_atom": -2.461, "structure_is_from": "the Materials Project"}, {"formula": "Ce3S5", "space_group": "Pnma", "share_of_atoms": 0.25, "formation_energy_eV_per_atom": -2.314, "structure_is_by_analogy": true}, {"formula": "CeS3", "space_group": "P2_1/m", "share_of_atoms": 0.125, "formation_energy_eV_per_atom": -1.567, "structure_is_by_analogy": true}], "energy_above_that_mixture_meV_per_atom": 32}, "notes_on_the_results": {"notes": ["Through its 6 S, Li1 shares edges with 6 Li, 4 Ca and 2 Ce, and corners with 6 Ce. Through its 6 S, Li2 shares edges with 6 Li, 2 Ca and 4 Ce, and corners with 6 Ca. Through its 6 S, Ca shares edges with 6 Li, 2 Ca and 4 Ce, and corners with 6 Li. Through its 6 S, Ce shares edges with 6 Li, 4 Ca and 2 Ce, and corners with 6 Li.", "No moments survive from a start with parallel spins.", "The band gap is indirect, from a point near k = (0.14, 0.08, −0.21) to the zone-boundary point k = (0.5, 0.5, −0.5). The least direct gap lies at a point near k = (0.11, 0.07, −0.22). Here k is in the reciprocal axes of the conventional cell.", "Its Ce comes out tetravalent, with no moment, which is doubtful in a compound without N, O, F or Cl: in our tests Ce was trivalent in all 30 such compounds that had a gap and a measured structure, though most of their formulas ask for that. So the real crystal, if it exists, may have moments on Ce, and then a narrower gap or none, whatever the method's usual error."]}, "run_times": {"relaxation_and_ground_state": ["The learned potential PET-MAD, first guess at the structure, which DFT may not use (8 atoms): 9 s on 4 vCPUs (AMD EPYC).", "r²SCAN single point (8 atoms, 54 k-points, spin-polarised): 15 s on 4 vCPUs (Intel Xeon).", "r²SCAN relaxation, 2 runs (8 atoms, 54 k-points): 16 s (3 steps) and 24 s (6 steps) on 4 vCPUs (Intel Xeon).", "r²SCAN relaxation (8 atoms, 240 k-points, 2 steps): 8 s on 16 vCPUs (Intel Xeon).", "r²SCAN single point with band energies, 3 runs (8 atoms, 54 k-points): from 8 s (bands at 15 k-points) to 21 s (bands at 122 k-points) on 4 vCPUs (Intel Xeon), summing to 44 s.", "Together these used 9.3 vCPU-minutes."]}}